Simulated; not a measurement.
{"formula": "Mn2Ni9Zn", "space_group": "P4/mmm", "property": "orbital make-up of the electronic states", "method": {"name": "r²SCAN, with Löwdin's projections of the states", "program": "our DFT code", "known_error": "In our tests on 61 crystals, our DFT code and VASP agreed within 0.05 eV on a centre and 1 point on a share nine times in ten, but another choice of orbitals often changes a share by 10 to 60% of itself, and typically moves a centre by 0.1 eV, or by 0.3 for an early metal's d and 0.7 for a metal's p."}, "notes": ["Our DFT code projects the states on free atoms' orbitals, made orthogonal by Löwdin's method, and our own script averages over energy, so counts and shares are approximate.", "A shell's centre is the mean energy of the middle 80% of its filled states, over all its element's atoms, and its marks are the means around their 10% and 90% points. Its count includes its share of the bonds, so a formally empty shell has one too.", "In our tests against measurement (in arXiv:1505.05245 and arXiv:2007.11150), r²SCAN put the d states of Zn and Cd 1.6 to 3.2 eV too high.", "Energies are from the Fermi level, and states are counted down to −12 eV, or −17 for Zn 3d. A shell may have gaps between its marks, so its centre is a mean and needn't be a level. Weight in a distant band can pull a mark far out, and the centre too.", "Densities of states are of both spins, and are converged to about 5%, except beside narrow peaks and in dips. Those at the Fermi level are averaged over about 0.1 eV, so beside a steep edge they take in its tail.", "The rest of the states lies in shells that aren't named, such as most elements' outer s, or in no orbital, as between the atoms. Most metals' empty p shells aren't projected on, so their neighbours' counts and shares take in part of that weight.", "The remaining notes are on the crystal's structure and ground state.", "r²SCAN can give a metal moments that are too large, or that the real one lacks, and can choose the wrong order."], "structure": {"cell": {"a": 3.549, "c": 10.574}, "sites": [["Mn", "2g", 0, 0, 0.332], ["Ni", "1c", 0.5, 0.5, 0], ["Ni", "2e", 0, 0.5, 0.5], ["Ni", "2h", 0.5, 0.5, 0.3324], ["Ni", "4i", 0, 0.5, 0.1655], ["Zn", "1a", 0, 0, 0]], "relaxed_in": "r²SCAN", "starting_structure": "a calculated one from the Alexandria database"}, "values": {"filled_shells": {"Mn 3d": {"electrons_per_atom": 5.7, "centre_eV": -2.56, "lower_mark_eV": -4.6, "upper_mark_eV": -0.7}, "Ni 3d": {"electrons_per_atom": 8.8, "centre_eV": -2.03, "lower_mark_eV": -3.9, "upper_mark_eV": -0.7}, "Zn 3d": {"electrons_per_atom": 10.0, "centre_eV": -7.27, "lower_mark_eV": -7.5, "upper_mark_eV": -6.5}}, "states_at_the_fermi_level_per_eV_per_atom": 0.55, "mean_states_per_eV_per_atom_in_ranges_from_the_fermi_level": {"−1.5 to 0 eV": 1.96, "−0.3 to 0 eV": 0.62, "0 to 0.3 eV": 0.56, "0 to 1.5 eV": 0.41}, "shares_at_the_fermi_level_percent": {"Ni 3d": 72, "Mn 3d": 8, "the rest": 20}, "states_at_the_fermi_level_per_eV_per_atom_of_its_element": {"Mn 3d": 0.25, "Ni 3d": 0.53, "Zn 3d": 0.02}}, "ground_state": {"method": "r²SCAN", "program": "our DFT code", "energy_above_hull_meV_per_atom": 9, "magnetic_order": "ferromagnetic"}, "notes_on_the_results": {"notes": ["Within 1.5 eV of the Fermi level the density of states, per eV and atom and averaged over about 0.1 eV, is highest (3.14) at −0.80 eV. Within 1.5 eV of the Fermi level it is lowest (0.19) at +1.00 eV."]}, "run_times": {"this_property": ["Our DFT code, r²SCAN single point with density of states (12 atoms, 400 k-points, 2,527-point k-mesh for the density of states, spin-polarised): 73 s on 16 vCPUs (AMD EPYC)."]}}